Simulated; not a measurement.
{"formula": "Cs2HfF6", "space_group": "P-3m1", "property": "point defect", "of": {"defect": "interstitial H"}, "method": {"name": "DD-RSH-CAM supercell at one k-point, with the atoms held where r²SCAN left them after a search in PBEsol, and corrected for its size", "program": "VASP 6.6.1, with our DFT code for the band gap and the permittivities, and pydefect 0.10.1 for the correction", "known_error": "Hydrogen's levels were 0.13 eV from measured ones on average in eight semiconductors, though in wide gaps it came out deep where a shallow state is also seen."}, "notes": ["Charges from +1 to −1 were calculated, in a supercell of 54 atoms whose images lie 10.0 Å apart. There, at one mean-value k-point, away from Γ, VASP relaxed ten defect structures with PBEsol, and then, with r²SCAN, the best at each charge that the defect held. A relaxation stops, often at its first step in the second functional, once it is predicted to gain under 4 meV more in the first or 8 meV in the second, and that gain is counted. One that runs out of steps may have up to 50 meV left. The size correction (after Kumagai and Oba) uses a static permittivity of 7.2 to 7.5 by axis.", "Only its likeliest places were calculated, so a lower one may have been missed. Only the nearest neighbours are listed, so longer bonds may be left out.", "The remaining notes are on the crystal's structure and ground state.", "The gap of a halide in r²SCAN is typically 25 to 35% too narrow, by our tests."], "caution": "Some of these results are doubtful; see the notes after them.", "values": {"host_band_gap_eV": 13.51, "stable_charges": [1, -1], "transition_levels": [{"charges": "+1/-1", "above_valence_band_eV": 9.31, "below_conduction_band_eV": 4.21}]}, "structure": {"cell": {"a": 6.382, "c": 4.982}, "sites": [["Cs", "2d", "1/3", "2/3", 0.3033], ["Hf", "1a", 0, 0, 0], ["F", "6i", 0.1514, 0.8486, 0.7778]], "relaxed_in": "r²SCAN", "starting_structure": "a measured one from the Crystallography Open Database"}, "ground_state": {"method": "r²SCAN", "program": "our DFT code", "energy_above_hull_meV_per_atom": 0, "magnetic_order": "none"}, "notes_on_the_results": {"notes": ["VASP then ran DD-RSH-CAM on three of the defect's structures and on the perfect cell, with the atoms held. Those are the states that were stable in r²SCAN or might become so, and the hybrid hasn't tested any other charge. The valence-band top is the perfect cell's highest level, moved by r²SCAN's step from its k-point to the true top, and the gap of 13.5 eV is DD-RSH-CAM's by our DFT code. These values leave out spin–orbit coupling, which narrows the ground state's gap by 0.06 eV. DD-RSH-CAM's share of exact exchange falls from 100% at short range to 45% at long range, which is the inverse of the crystal's electronic permittivity, and is half way between at 0.3 Å. Where a band edge is made of d levels whose shell isn't full, DD-RSH-CAM's gap can be far too wide: by 1 to 3 eV in the monoxides from MnO to NiO (Liu et al., 2020, J. Phys.: Condens. Matter 32, 015502). In our tests it is 0.7 eV too wide in TiO₂, whose shell is empty, and in LiCoO₂, whose cobalt has no moment, it is 6.5 eV where HSE06 gives 4.2.", "As the Fermi level rises through the gap, the defect's charge goes from +1 to −1. (+1/−1) lies 9.31 eV above the valence-band top and 4.21 eV below the conduction-band bottom. It takes more than one electron at once (negative U), and there the charge 0 lies 1.04 eV higher.", "Counting from the valence-band top, the study from r²SCAN's energies, in HSE06's gap of 9.6 eV, has (+1/−1) at 6.26 eV. That puts (+1/−1) 3.31 eV below HSE06's conduction-band bottom.", "At a charge of +1, it has 2 F at 1.14 Å. At a charge of −1, it has 2 Hf at 2.01 Å and 6 F at 2.38 Å.", "At a charge of +1, DD-RSH-CAM leaves a force of 0.9 eV/Å, net of any in the perfect cell, on an atom, so that state might gain up to some tenths of an eV by relaxing.", "The remaining notes are on the crystal's structure and ground state.", "Learned potentials relaxed some other structures of this formula and put them higher, and DFT didn't calculate them, so one may still be lower."]}, "run_times": {"this_property": ["Our DFT code, r²SCAN DFPT permittivity and Born charges with their ground state (9 atoms, 60 k-points, further k-points of its own for the field's response): 18 s on 4 vCPUs (AMD EPYC).", "Our DFT code, RPA@r²SCAN dielectric matrix at one q-point with its ground state (9 atoms, 9 k-points, 733 empty bands, 150 eV screening cutoff): 8 s on 16 vCPUs (AMD EPYC).", "Our DFT code, DD-RSH-CAM single point (9 atoms, 36 k-points): 13 s on 16 vCPUs (AMD EPYC).", "Our DFT code, DD-RSH-CAM's screened stand-in single point with band energies (9 atoms, 36 k-points, bands at 2 k-points): 55 s on 16 vCPUs (Intel Xeon).", "Our DFT code, r²SCAN single point (9 atoms, 60 k-points): 3 s on 4 vCPUs (Intel Xeon Platinum 8488C).", "Our DFT code, HSE06 single point with band energies (9 atoms, 36 k-points, bands at 2 k-points): 36 s on 16 vCPUs (Intel Xeon).", "Our DFT code, r²SCAN single point with band energies (9 atoms, 150 k-points, bands at 4 k-points): 8 s on 4 vCPUs (Intel Xeon 6975P-C).", "Our DFT code, r²SCAN DFPT Γ-point phonons, permittivity and Born charges with their ground state (9 atoms, 60 k-points, further k-points of its own for the field's response): 32 s on 4 vCPUs (AMD EPYC).", "pydefect, finite-size charge corrections, 12 runs: 2 to 3 s each on 4 vCPUs (AMD EPYC), summing to 26 s.", "Its runs, timed or not, include those on the perfect crystal, and the semilocal search for the defect's structures."]}}